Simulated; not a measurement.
{"formula": "Ag3Zn2Ga3", "space_group": "P-1", "property": "relaxed structure and formation energy", "method": {"name": "r²SCAN", "program": "dft", "known_error": "On alloys and other crystals with few anions or none in our tests, it missed measured formation enthalpies by 0.05 eV per atom and volumes by 1.5% on average. Its competing phases and elements may have used any of our builds. Put on one zero, their energies agreed within 0.13 meV per atom in nine of ten, but about one magnetic run in fifty ended in another state."}, "notes": ["A learned potential took the relaxation's first steps, and DFT finished it. No distortion of lower symmetry was looked for, except any that an order of spins or orbitals brings, so the crystal may be unstable against one.", "The hull is built from a list of measured and predicted phases of these elements, in the same method. Most of those were relaxed by a learned potential and then loosely by DFT, which in a few left the potential's cell as it was.", "In our tests the cohesive energies of 22 transition metals missed by 0.4 eV per atom on average, and a compound carries its elements' errors in proportion.", "The states at the Fermi level are averaged over about 0.1 eV.", "A label such as Ag1 counts that element's sites, in the structure's order.", "The formation energy is relative to fcc Ag, hcp Zn and α-Ga.", "Our list of phases has no other structure of this formula, so none was compared."], "structure": {"cell": {"a": 4.007, "b": 4.148, "c": 8.472, "alpha": 95.22, "beta": 106, "gamma": 96.37}, "sites": [["Ag", "1a", 0, 0, 0], ["Ag", "2i", 0.3721, 0.8435, 0.7341], ["Zn", "2i", 0.2471, 0.2599, 0.5039], ["Ga", "1e", 0.5, 0.5, 0], ["Ga", "2i", 0.129, 0.651, 0.2622]], "relaxed_in": "r²SCAN", "before_relaxation": {"source": "a calculated one from the Alexandria database", "space_group": "P-1", "cell": {"a": 4.059, "b": 4.134, "c": 8.621, "alpha": 100.88, "beta": 103.25, "gamma": 95.25}, "sites": [["Ag", "1a", 0, 0, 0], ["Ag", "2i", 0.37, 0.863, 0.7333], ["Zn", "2i", 0.2493, 0.2548, 0.5034], ["Ga", "1e", 0.5, 0.5, 0], ["Ga", "2i", 0.1278, 0.627, 0.2543]]}}, "values": {"formation_energy_eV_per_atom": 0.055, "energy_above_hull_meV_per_atom": 85, "cohesive_energy_eV_per_atom": 2.45, "band_gap_eV": 0.0, "states_at_fermi_level_per_eV_per_atom": 0.28, "unenhanced_sommerfeld_coefficient_mJ_per_K2_per_mol_of_atoms": 0.66, "density_g_per_cm3": 8.26, "volume_Å3_per_atom": 16.68, "magnetic_order": "none", "dimensions_of_bonding": 3, "is_polar": false, "nearest_neighbours_Å": {"Ag–Zn": 2.69, "Zn–Ga": 2.69, "Ag–Ga": 2.71}, "neighbours": {"Ag1": "8 Ga (4 at 2.72, 2 at 3.04 and 2 at 3.23 Å) and 4 Ag (2 at 2.84 and 2 at 3.09 Å) [cuboctahedron]", "Ag2": "4 Zn (1 at 2.69, 1 at 2.70 and 2 at 2.87 Å), 6 Ga at 2.71 to 3.27 Å and 2 Ag at 2.84 and 3.09 Å [cuboctahedron]", "Zn": "4 Ga at 2.69 to 3.01 Å, 4 Ag (1 at 2.69, 1 at 2.70 and 2 at 2.87 Å) and 4 Zn at 2.70 to 3.13 Å [cuboctahedron]", "Ga1": "8 Ag at 2.72 to 3.27 Å and 4 Ga (2 at 2.83 and 2 at 3.05 Å) [cuboctahedron]", "Ga2": "4 Zn at 2.69 to 3.01 Å, 6 Ag at 2.71 to 3.23 Å and 2 Ga at 2.83 and 3.05 Å [cuboctahedron]"}, "lowest_mixture_of_other_formulas": [{"formula": "Ag6Zn7", "space_group": "R-3m", "share_of_atoms": 0.369, "formation_energy_eV_per_atom": -0.052, "structure_is_from": "Alexandria"}, {"formula": "Ga", "share_of_atoms": 0.324}, {"formula": "Ag4ZnGa", "space_group": "Pnma", "share_of_atoms": 0.307, "formation_energy_eV_per_atom": -0.036, "structure_is_from": "Alexandria"}], "energy_above_that_mixture_meV_per_atom": 85}, "notes_on_the_results": {"notes": ["No lower state came from starting with parallel spins."]}, "run_times": {"relaxation_and_ground_state": ["The learned potential PET-MAD, first guess at the structure, which DFT may not use (8 atoms): 10 s on 4 vCPUs (Intel Xeon).", "r²SCAN single point, 2 runs (8 atoms): 17 s (84 k-points, spin-polarised) and 26 s (288 k-points, light settings) on 4 vCPUs (Intel Xeon).", "r²SCAN single point, 3 runs (8 atoms): from 6 s (288 k-points, spin-polarised, light settings) to 23 s (660 k-points) on 16 vCPUs, summing to 45 s.", "r²SCAN relaxation, 3 runs (8 atoms): from 21 s (660 k-points, 7 steps) to 47 s (324 k-points, 11 steps) on 16 vCPUs, summing to 92 s.", "r²SCAN single point with band energies (8 atoms, 360 k-points, bands at 866 k-points): 49 s on 16 vCPUs (Intel Xeon).", "Together these used 53 vCPU-minutes."]}}